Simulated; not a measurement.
{"material": "amorphous Sb₃₆Se₃₃Te₃₁", "nominal_atomic_percent": {"Sb": 36.0, "Se": 33.0, "Te": 31.0}, "how_its_cells_were_made": "A learned potential (a NEP) cooled 6 melts of about 100 atoms (starting temperature 1200 K) at 0.7 to 2.1 K/ps, under 0.3 GPa, and another, PET-MAD, annealed them. VASP, in r²SCAN+rVV10 without spin, then relaxed each glass's atoms and volume at 0 K. The melts were cooled under a load, which was chosen to bring six trial glasses near their measured densities. So fast a quench leaves more disorder than a real glass has, and the composition may really crystallise or unmix.", "cell": "Number 5 of 6. One cell's values scatter about the glass's.", "atoms_in_the_cell": {"Sb": 36, "Se": 33, "Te": 31}, "structure": {"method": "A learned potential's quench, last relaxed in r²SCAN+rVV10 by our DFT code.", "cubic_cell_side_angstrom": 14.792, "positions_angstrom": {"Sb": [[13.69, 13.23, 0.89], [6.3, 9.88, 2.93], [5.41, 7.13, 13.57], [8.56, 8.26, 11.88], [4.78, 1.81, 5.97], [10.09, 13.36, 7.98], [14.51, 5.95, 0.92], [6.25, 9.43, 7.05], [10.86, 11.83, 11.76], [14.64, 1.29, 13.2], [1.36, 10.97, 12.17], [8.87, 1.64, 5.94], [6.88, 11.68, 13.41], [7.2, 2.02, 11.38], [12.82, 9.86, 2.11], [3.34, 14.13, 12.73], [13.77, 10.87, 6.63], [1.21, 14.21, 5.3], [5.11, 12.77, 5.3], [3.91, 6.45, 6.79], [11.89, 6.98, 7.65], [11.37, 13.79, 3.96], [7.61, 5.63, 4.47], [5.33, 5.11, 10.35], [10.31, 14.68, 14.62], [9.99, 4.41, 9.49], [0.91, 7.87, 9.16], [3.57, 6.55, 2.19], [1.11, 3.41, 7.12], [13.9, 4.8, 11.88], [1.01, 2.84, 2.87], [2.82, 12.84, 9.24], [12.76, 8.52, 13.01], [9.0, 2.24, 2.09], [4.16, 13.07, 1.51], [0.14, 6.4, 5.05]], "Se": [[11.3, 4.42, 7.22], [3.61, 5.91, 12.2], [3.82, 11.13, 3.19], [8.13, 6.15, 8.43], [4.17, 11.13, 7.13], [6.08, 8.9, 11.68], [14.54, 1.51, 4.86], [5.39, 7.81, 4.37], [2.09, 4.88, 0.68], [1.03, 0.02, 0.38], [11.85, 7.93, 0.61], [3.95, 8.52, 0.38], [8.82, 2.14, 9.19], [2.66, 5.02, 8.64], [9.34, 9.84, 9.84], [12.31, 13.74, 13.19], [5.51, 0.61, 14.03], [11.74, 6.24, 12.11], [8.72, 14.67, 4.0], [4.95, 2.56, 10.16], [13.65, 3.55, 14.24], [11.89, 13.26, 9.81], [7.29, 11.42, 4.86], [12.66, 7.68, 5.26], [3.45, 11.58, 13.67], [13.75, 4.46, 3.1], [2.87, 10.37, 10.13], [14.1, 5.88, 8.55], [4.84, 13.75, 10.65], [4.88, 7.89, 8.69], [0.98, 13.41, 11.19], [2.67, 1.26, 7.39], [14.4, 10.74, 0.22]], "Te": [[13.56, 9.76, 9.3], [8.59, 13.47, 11.93], [14.48, 13.42, 7.61], [3.99, 0.57, 3.38], [6.27, 14.6, 7.26], [8.44, 6.65, 1.6], [7.02, 12.73, 1.29], [3.81, 2.45, 14.55], [9.31, 8.84, 3.34], [10.05, 3.76, 4.26], [7.2, 11.1, 9.22], [11.45, 0.76, 6.8], [2.84, 4.25, 4.54], [10.95, 11.25, 6.27], [10.16, 2.33, 13.13], [5.99, 4.92, 0.92], [12.52, 2.54, 10.65], [11.95, 1.1, 1.92], [9.01, 9.96, 14.13], [6.27, 3.27, 3.1], [0.59, 7.6, 13.06], [6.69, 4.53, 7.04], [7.57, 4.68, 12.17], [0.9, 8.02, 2.81], [9.99, 4.35, 0.36], [10.71, 11.91, 1.81], [1.72, 8.48, 6.47], [0.18, 1.9, 9.48], [2.25, 2.41, 12.15], [14.38, 12.46, 3.68], [9.07, 7.73, 5.93]]}}, "density": {"method": "The volume that VASP's r²SCAN+rVV10 gave after the learned potential's quench.", "known_error": "It was about 4% under the measured density in 32 chalcogenide glasses and films.", "g_per_cm3": 5.62}, "thermal_conductivity": {"method": "Calculated by the harmonic theory of Allen and Feldman, in r²SCAN+rVV10 without spin, by our plane-wave PAW DFT code. That relaxed the cell's atoms again at its volume, to 0.003 eV/Å, and found its force constants by perturbation theory, at 300 eV and Γ. They were interpolated to 4×4×4 wavevectors. The long-ranged forces of the Born charges are left out in this cell, where the filled and empty levels at that k-point, which may be a defect's, lie within 0.5 eV, and the levels there are smeared by 0.05 eV. A mode's diffusivity sums its couplings to the others by the heat flux, and we gave that sum's delta function a Gaussian's standard deviation of 0.3 meV, which is four spacings of the lower half of the modes. The modes have Bose–Einstein statistics, and the structure is frozen at every temperature. Anharmonicity, the long free paths of sound waves, any electrons' heat and a film's interfaces are left out.", "known_error": "It usually reads low, and it failed its check on changes. For about 35 chalcogenide glasses and films at room temperature, it gave a median of about 0.75 of the measured value, and 0.6 to 1.15 for eight in ten. Most bulk selenides read about 0.7, as did Ge₂Sb₂Te₅, the best-measured film, while one laboratory's films and two Te-rich glasses mostly read high. It followed the changes among bulk Ge–Ga–Se glasses, but among like tellurides it did worse than assuming none. Other temperatures are unchecked, and many such glasses soften or crystallise below 600 K.", "at_300_k_w_per_m_k": 0.161, "along_x_y_and_z_at_300_k_w_per_m_k": [0.139, 0.168, 0.176], "by_temperature_w_per_m_k": {"100 K": 0.149, "150 K": 0.156, "200 K": 0.159, "250 K": 0.16, "300 K": 0.161, "400 K": 0.162, "500 K": 0.162, "600 K": 0.163}}, "notes_on_the_results": {"remarks": ["2 of the 6 melts showed Bragg peaks at first, and ended amorphous only when cooled again, faster."]}, "run_times": ["r²SCAN+rVV10 relaxation, perturbation theory and Allen–Feldman sums in our DFT code (100 atoms): 3,165 s on 16 vCPUs (AMD EPYC)."]}